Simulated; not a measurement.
{"formula": "Sc2AuSi2", "space_group": "C2/m", "property": "orbital make-up of the electronic states", "method": {"name": "r²SCAN, with Löwdin's projections of the states", "program": "our DFT code", "known_error": "In our tests on 61 crystals, our DFT code and VASP agreed within 0.05 eV on a centre and 1 point on a share nine times in ten, but another choice of orbitals often changes a share by 10 to 60% of itself, and typically moves a centre by 0.1 eV, or by 0.3 for an early metal's d and 0.7 for a metal's p."}, "notes": ["Our DFT code projects the states on free atoms' orbitals, made orthogonal by Löwdin's method, and our own script averages over energy, so counts and shares are approximate.", "A shell's centre is the mean energy of the middle 80% of its filled states, over all its element's atoms, and its marks are the means around their 10% and 90% points. Its count includes its share of the bonds, so a formally empty shell has one too.", "Energies are from the Fermi level, and states are counted down to −12 eV, or −17 for Sc 3d and Si 3p. A shell may have gaps between its marks, so its centre is a mean and needn't be a level. Weight in a distant band can pull a mark far out, and the centre too.", "Densities of states are of both spins, and are converged to about 5%, except beside narrow peaks and in dips. Those at the Fermi level are averaged over about 0.1 eV, so beside a steep edge they take in its tail.", "The rest of the states lies in shells that aren't named, such as most elements' outer s, or in no orbital, as between the atoms. Most metals' empty p shells aren't projected on, so their neighbours' counts and shares take in part of that weight.", "The d shell of Sc is wide enough to take in part of the neighbours' states, so its weight in the filled states and at the Fermi level can be too high.", "These states are calculated without spin–orbit coupling, which would split Au 5d."], "caution": "The crystal's structure or ground state is in some doubt; see the notes after the results.", "structure": {"cell": {"a": 10.117, "b": 4.108, "c": 9.636, "beta": 117.39}, "sites": [["Sc", "4i", 0.0037, 0, 0.1839], ["Sc", "4i", 0.1837, 0, 0.5983], ["Au", "4i", 0.281, 0, 0.154], ["Si", "4i", 0.3702, 0, 0.9328], ["Si", "4i", 0.4664, 0, 0.6067]], "relaxed_in": "r²SCAN", "starting_structure": "a calculated one from the Alexandria database"}, "values": {"filled_shells": {"Sc 3d": {"electrons_per_atom": 1.9, "centre_eV": -1.96, "lower_mark_eV": -6.6, "upper_mark_eV": -0.2}, "Au 5d": {"electrons_per_atom": 9.5, "centre_eV": -6.04, "lower_mark_eV": -7.3, "upper_mark_eV": -4.2}, "Si 3p": {"electrons_per_atom": 3.2, "centre_eV": -3.54, "lower_mark_eV": -7.4, "upper_mark_eV": -1.2}}, "states_at_the_fermi_level_per_eV_per_atom": 0.52, "mean_states_per_eV_per_atom_in_ranges_from_the_fermi_level": {"−1.5 to 0 eV": 0.42, "−0.3 to 0 eV": 0.76, "0 to 0.3 eV": 0.4, "0 to 1.5 eV": 0.47}, "shares_at_the_fermi_level_percent": {"Sc 3d": 70, "Si 3p": 15, "Au 5d": 4, "the rest": 12}, "states_at_the_fermi_level_per_eV_per_atom_of_its_element": {"Sc 3d": 0.91, "Au 5d": 0.096, "Si 3p": 0.19}}, "ground_state": {"method": "r²SCAN", "program": "our DFT code", "energy_above_hull_meV_per_atom": 37, "magnetic_order": "none"}, "repeats": [{"of": "the analysis of the shells", "report": ["Our own script projected VASP's r²SCAN states of our DFT code's structure on free atoms' orbitals, made orthogonal by Löwdin's method, so counts and shares are approximate.", "Filled states per atom, of the shells that this analysis covers, with their centre, and in brackets their mean energies around the 10% and the 90% mark: Sc 3d, 2.0 electrons at −1.96 eV (−6.57 to −0.16); Au 5d, 9.5 electrons at −6.07 eV (−7.34 to −4.24); Si 3p, 3.2 electrons at −3.54 eV (−7.42 to −1.17).", "Energies are from the Fermi level, and states are counted down to −12 eV, or −17 for Sc 3d and Si 3p. A shell may have gaps between its marks, and a little weight in a distant band can pull either one far out. The d shell of Sc is wide enough to take in part of its neighbours' states, so its count can be too high."]}, {"of": "the analysis of the Fermi level", "report": ["Our own script projected VASP's r²SCAN states of our DFT code's structure on free atoms' orbitals, made orthogonal by Löwdin's method, so counts and shares are approximate.", "States at the Fermi level, per eV and per atom of each element: Sc 3d 0.903, Au 5d 0.093 and Si 3p 0.193. So the states there are 70% Sc 3d, 4% Au 5d, 15% Si 3p and 12% in other orbitals. The d shell of Sc is wide enough to take in part of its neighbours' states, so its share can be too high.", "All the states, of both spins, per eV and atom: 0.517 at the Fermi level. Below it they average 0.759 over 0.3 eV and 0.420 over 1.5 eV, and above it 0.402 and 0.465.", "Within 1.5 eV of the Fermi level, and averaged over about 0.1 eV, that density is highest (0.81) at −0.20 eV, and stays above half of that from −0.38 to +0.13 eV. It is lowest (0.28) at −0.60 eV."]}], "notes_on_the_results": {"notes": ["Within 1.5 eV of the Fermi level the density of states, per eV and atom and averaged over about 0.1 eV, is highest (0.81) at −0.20 eV. It stays above half of that from −0.38 to +0.13 eV. Within 1.5 eV of the Fermi level it is lowest (0.28) at −0.60 eV.", "The remaining notes are on the crystal's structure and ground state.", "Another structure of this formula, one from OQMD in space group P4/mbm, lies 26 meV per atom below the crystal."]}, "run_times": {"this_property": ["Our DFT code, r²SCAN single point with density of states (10 atoms, 10×10×10 k-mesh, 18×18×18 k-mesh for the density of states): 2.2 min on 16 vCPUs (Intel Xeon)."]}}